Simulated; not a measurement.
{"formula": "Sn0.5Ir0.5O2", "space_group": "P4_2/mnm", "property": "random alloy", "of": {"alloy": "Sn1-xIrxO2", "x": 0.5}, "method": {"name": "r²SCAN on a special quasirandom cell of 60 atoms, at 0 K and without the entropy of mixing", "program": "The DFT code (the second only in the runs whose times name it), and icet 4.0 for the arrangement", "known_error": "We have no test on such alloys, and in our tests on six alloys of two metals, the mixing energy missed the measured or fitted one by 17 meV per atom on average, and by 48 in Cu–Au."}, "notes": ["In our tests on metals, r²SCAN made strong magnets' moments 14% too large on average, and gave moments to many that have no magnetic order, which can also shift a mixing energy.", "Without a U, r²SCAN's gap in a compound with moments on an open d shell can be several times too narrow, or missing.", "Spin–orbit coupling is left out, though it is strong on Ir, and can change or remove the moments, and with them the order and any gap.", "The distances are means over each shared site's 6 nearest atoms.", "The formation energy is relative to fcc Ir, grey Sn and O₂ molecules.", "Our list of phases has no other structure of this formula, so none was compared."], "structure": {"cell": {"a": 4.627, "c": 3.192}, "sites": [[{"Sn": 0.5, "Ir": 0.5}, "2a", 0, 0, 0], ["O", "4f", 0.3073, 0.3073, 0]], "relaxed_in": "r²SCAN", "starting_structure": "one between the relaxed SnO2 and IrO2, both begun in the structure of SnO2, which is a measured one from the Crystallography Open Database"}, "values": {"mixing_energy_meV_per_atom": 55.7, "interaction_parameter_eV_per_shared_site": 0.668, "formation_energy_eV_per_atom": -1.353, "net_spin_moment_μB_per_atom": 0.05, "mean_sizes_of_spin_moments_in_atomic_spheres_μB": {"Ir": 0.25}, "density_g_per_cm3": 9.11, "volume_Å3_per_atom": 11.39, "volume_above_vegards_law_percent": 0.5, "mean_nearest_neighbour_distances_Å": {"Sn–O": 2.05, "Ir–O": 2.0}}, "ground_state": {"method": "r²SCAN", "program": "dft", "energy_above_hull_meV_per_atom": 56}, "notes_on_the_results": {"notes": ["The cell has no gap in r²SCAN, so HSE06 wasn't run.", "The mixing energy takes the end members on the cell's own k-points, and would be 55.6 meV per atom with them on their usual meshes. In our tests on small cells of metals, the k-points left errors of up to 4 meV per atom in the mixing energy.", "Neither end member was found to have moments. The cell was first relaxed without spin, and then again from 3 μB on each Ir, all parallel. That ended 3.3 meV per atom lower, and gives the values. No other start was tried, so a lower state may exist. A run without spin in both builds of the DFT code puts its energy on the end members' scale, which shifts it by 0.02 meV per atom.", "Of its spins of over 0.2 μB, 1 of the 7 on Ir ended against the net moment, and 1 of the 7 on Ir had turned over.", "The structure is the supercell's average, in SnO2's symmetry, and the atoms lie up to 0.10 Å from its sites. A learned potential took the relaxation's first steps, and DFT finished it."]}, "run_times": {"this_property": ["r²SCAN single point, 21 runs: from 2 s (6 atoms, 72 k-points) to 68 s (6 atoms, 1,408 k-points, spin-polarised) on 4 vCPUs, summing to 7.6 min.", "r²SCAN single point, 2 runs: 13 s (12 atoms, 192 k-points, spin-polarised, light settings) and 7.1 min (60 atoms, 168 k-points) on 16 vCPUs.", "r²SCAN relaxation (6 atoms, 175 k-points, 4 steps): 6 s on 4 vCPUs (Intel Xeon).", "r²SCAN relaxation, 3 runs (5 steps): from 20 s (6 atoms, 588 k-points, spin-polarised) to 11 min (60 atoms, 60 k-points) on 16 vCPUs (Intel Xeon), summing to 11 min.", "r²SCAN single point with band energies, 3 runs (6 atoms): from 3 s (175 k-points, bands at 3 k-points) to 16 s (648 k-points, bands at 312 k-points) on 4 vCPUs (Intel Xeon), summing to 23 s.", "r²SCAN+SOC single point with band energies (6 atoms, 72 k-points, bands at 9 k-points): 10 s on 4 vCPUs (Intel Xeon).", "The learned potential PET-MAD, first guess at the structure, which DFT may not use (6 atoms): 17 s on 4 vCPUs (Intel Xeon).", "The learned potential PET-MAD, relaxations of the shaken end members, with the choice of their supercell (60 atoms): 33 s on 4 vCPUs (Intel Xeon).", "icet and the learned potential PET-MAD, search for a special quasirandom structure, and its relaxation to start DFT from (60 atoms): 47 s on 4 vCPUs (Intel Xeon).", "r²SCAN single point, 2 runs (60 atoms, spin-polarised): 8.0 min (60 k-points) and 17 min (168 k-points) on 16 vCPUs (Intel Xeon).", "r²SCAN single point (60 atoms, 60 k-points): 6.8 min on 4 vCPUs (Intel Xeon).", "r²SCAN relaxation (60 atoms, 60 k-points, spin-polarised, 5 steps): 6.5 min on 16 vCPUs (Intel Xeon).", "Together these used 15 vCPU-hours.", "Of these, the runs added for a random alloy's supercell used 15 vCPU-hours.", "Its runs, timed or not, include those on its pure end members."]}}